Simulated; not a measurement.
{"material": "amorphous SiO₂/largely crystalline HfO₂ with an oxide layer of 50% B and 50% Zr", "family": "dipole layers between amorphous silica and largely crystalline hafnia", "design": {"dopant": "B", "codopant": "Zr", "share": 50}, "added_cations_1e14_per_cm2": {"B": 3.63, "Zr": 3.63}, "method": "Learned potentials made this structure. NEP89 quenched the two films, and PET-MAD relaxed them, and then, with every mass set to 25 u, melted the middle of the stack at 5000 K, held it at 3200 K for 4.5 ps, cooled it to 1400 K in 9 ps and then to 100 K, and relaxed it. r²SCAN at 500 eV (PAW, Γ point, dipole correction) then relaxed it for up to 12 steps, towards 0.12 eV/Å. Atoms tagged 0 stayed where the potentials put them, and those tagged 2 moved as one body. The undoped stacks' and crystalline oxides' values were calculated beforehand in the DFT code, with the same PAW files. A threshold shift is the vacuum step of a blank, which is the same stack with a layer of HfO₂, less this stack's.", "check_against_measurements": "This method missed its check: for six elements, differences between mean shifts were 0.32 V off, where 0.25 was allowed and predicting no change gives 0.44. That supports a large change's direction, and not its size. The other quantities are unchecked. No measured shift was compared for B. No measured shift was compared for Zr.", "limits": "There is no silicon channel, gate metal or fixed charge, and the layer was put at the interface by hand. The potentials have no explicit long-range electrostatics. PET-MAD's energies favour large dipoles more than r²SCAN's do, so it probably exaggerates differences between layers. The slab's free faces can set its gap. The melt's height is fixed by an assumed volume for each oxide, which the added thickness mostly repeats.", "note": "This is one small glass. Its step scatters from glass to glass by 0.6 to 1.2 V, depending on the layer, so only the mean of many is a prediction. A state's shares are as the DFT code divides it among the atoms, and another division would give other shares.", "zero_of_the_shifts": "The blank only adds HfO₂ to HfO₂, which should shift nothing, yet its vacuum step lies 0.26 ± 0.05 V from that of the stack with no layer, for an unknown cause. So the zero of these shifts is unsure by about that much, and those from the blank were mostly more negative than the measured ones. This layer's mean shift is negative from the blank and positive from the stack with no layer, so the calculation doesn't show which way it moves a threshold.", "threshold_shift_of_all_cells_V": {"mean": -0.126, "standard_error": 0.064, "cells": 127, "mean_from_the_stack_with_no_layer": 0.138}, "r2SCAN": {"vacuum_step_hafnia_less_silica_eV": -1.086, "slab_gap_eV": 4.264, "highest_filled_state_shares": {"Si": 0.0, "O": 0.94, "Hf": 0.06, "Zr": 0.0, "B": 0.0}, "lowest_empty_state_shares": {"Si": 0.01, "O": 0.3, "Hf": 0.14, "Zr": 0.54, "B": 0.01}, "threshold_shift_V": 0.465, "largest_force_left_eV_per_angstrom": 0.908, "dopants": {"B": {"effective_coordination_number": 2.99, "oxygen_bond_angstrom": 1.365, "share_of_its_oxygens_on_Si": 0.5, "share_of_its_oxygens_on_Hf": 0.25}, "Zr": {"effective_coordination_number": 5.01, "oxygen_bond_angstrom": 2.073, "share_of_its_oxygens_on_Si": 0.06, "share_of_its_oxygens_on_Hf": 0.72}}, "Si_O_Si_bridges": 44, "oxygens_on_one_Si": 8, "O_O_bonds": 0}, "structure_from_the_learned_potentials": {"cell_angstrom": [10.5, 10.5, 29.0], "elements": "Si O O Si Si O O O O Si O O O Si O Si O Si O O O O Si O Si Si Si Si O O Si O O O Si Si Si Si O O O O Si O O O Si O O O O O O O O Si O O O O O O O O O Si O Si O Si O Si O O O Hf O O Hf O Hf Hf Hf O O Hf Hf O Hf O O O Hf O Hf O O O O O Hf Hf O O Hf O Hf O O O O O O Hf Hf O O Hf O O O O O Hf O Hf O O O Hf O Hf O O O Hf Hf O O Hf O O O O O O O Zr B O O O B O O O O O O O O Zr Zr B Zr B", "tags": "0111101011101010110111000111001100110100100001010011111111011110001000012122112121212112222112111121222122111121111221221211222222122112121121211111111111111111111111", "positions_angstrom": [[6.169, 8.598, 8.436], [9.8, 0.092, 12.21], [9.956, 3.265, 9.51], [9.007, 10.128, 10.874], [8.404, 3.89, 12.963], [3.147, 6.063, 6.677], [3.446, 6.552, 10.979], [7.966, 6.501, 5.934], [5.28, 7.91, 9.596], [7.278, 8.105, 11.932], [9.325, 2.623, 13.55], [3.481, 0.656, 8.097], [4.437, 2.208, 15.61], [1.668, 5.991, 7.367], [7.159, 2.47, 15.402], [1.436, 3.488, 6.068], [1.275, 1.322, 13.716], [2.544, 0.522, 12.99], [7.749, 8.847, 8.628], [0.852, 4.041, 14.028], [5.025, 1.238, 10.108], [1.245, 7.811, 11.233], [9.06, 3.06, 6.414], [9.16, 4.525, 7.058], [2.323, 1.757, 8.284], [10.498, 3.994, 10.841], [5.608, 4.314, 11.983], [1.908, 6.545, 10.45], [2.502, 4.258, 5.055], [5.231, 5.897, 5.277], [8.744, 7.821, 9.406], [9.272, 4.543, 11.754], [0.892, 1.212, 8.806], [1.892, 6.64, 8.847], [5.029, 6.858, 10.792], [0.455, 2.667, 13.27], [6.396, 6.218, 6.421], [1.245, 8.184, 12.81], [6.425, 4.864, 7.358], [9.197, 1.808, 7.447], [7.827, 8.081, 13.442], [5.918, 7.503, 7.277], [6.14, 3.351, 6.781], [2.119, 2.193, 6.732], [5.834, 2.175, 7.851], [2.932, 2.736, 9.465], [3.899, 4.96, 5.704], [1.995, 8.619, 16.668], [10.445, 3.09, 5.473], [4.702, 3.563, 6.032], [1.406, 6.729, 13.497], [2.799, 1.064, 11.495], [1.069, 5.194, 10.725], [0.735, 2.827, 11.697], [5.714, 7.69, 12.017], [3.79, 2.109, 10.73], [4.402, 3.273, 11.665], [8.899, 0.895, 9.902], [7.493, 2.953, 5.899], [5.712, 5.372, 10.729], [8.013, 7.184, 10.744], [9.764, 8.926, 10.051], [5.379, 5.282, 13.274], [9.209, 6.753, 8.265], [0.376, 6.528, 6.447], [5.028, 0.92, 8.515], [7.539, 9.628, 11.369], [9.854, 1.72, 8.93], [5.696, 10.062, 8.015], [9.309, 6.097, 6.817], [1.32, 4.409, 7.428], [1.753, 5.347, 14.306], [7.39, 10.078, 22.127], [5.784, 8.666, 20.39], [2.136, 2.342, 23.893], [5.64, 3.714, 22.418], [8.872, 8.682, 20.326], [9.338, 7.992, 16.234], [3.892, 6.297, 23.52], [2.01, 8.639, 20.236], [2.14, 3.712, 22.42], [8.866, 9.456, 18.496], [9.139, 8.964, 22.42], [5.586, 0.907, 20.156], [5.643, 5.152, 23.944], [7.006, 2.12, 19.883], [0.738, 6.852, 19.972], [7.388, 7.552, 21.936], [0.392, 6.299, 23.52], [0.387, 7.551, 21.936], [9.14, 7.594, 23.893], [5.365, 6.34, 19.596], [1.7, 9.758, 18.494], [5.642, 10.402, 23.943], [4.037, 4.625, 19.402], [3.642, 10.042, 18.865], [9.305, 6.076, 20.084], [0.423, 5.74, 18.211], [2.137, 7.592, 23.895], [8.621, 0.747, 19.595], [2.139, 8.963, 22.422], [7.392, 6.299, 23.52], [3.885, 7.551, 21.937], [7.43, 7.979, 18.238], [0.39, 1.05, 23.518], [0.39, 10.077, 22.13], [10.322, 1.806, 19.45], [4.653, 4.932, 17.445], [1.672, 0.981, 19.645], [8.235, 4.964, 14.149], [0.386, 2.3, 21.934], [9.097, 3.36, 20.147], [4.298, 2.666, 18.363], [9.203, 4.672, 18.439], [7.433, 7.028, 19.999], [9.14, 10.402, 23.944], [3.883, 2.3, 21.934], [5.637, 3.237, 16.728], [0.392, 4.828, 22.131], [2.141, 10.401, 23.944], [2.557, 3.48, 20.228], [5.637, 2.344, 23.889], [2.673, 6.229, 19.706], [4.073, 8.004, 19.721], [2.143, 5.151, 23.945], [3.89, 1.05, 23.518], [9.137, 2.344, 23.889], [3.89, 4.827, 22.13], [5.638, 7.593, 23.892], [9.14, 3.714, 22.418], [9.886, 2.78, 17.729], [7.391, 1.05, 23.516], [3.889, 10.076, 22.13], [10.453, 0.222, 17.927], [4.112, 6.949, 14.512], [5.639, 8.964, 22.419], [3.708, 1.523, 19.85], [7.385, 2.303, 21.933], [5.657, 3.684, 20.339], [0.541, 7.125, 16.729], [9.141, 5.152, 23.944], [7.373, 5.402, 18.578], [7.391, 4.829, 22.128], [0.205, 8.233, 18.538], [6.974, 3.491, 12.303], [4.322, 7.662, 17.675], [3.889, 0.894, 13.76], [4.019, 8.413, 15.857], [7.988, 4.994, 15.494], [10.45, 8.814, 13.579], [9.049, 10.491, 14.53], [4.454, 10.323, 15.755], [9.766, 10.012, 13.46], [7.833, 10.365, 16.855], [7.187, 2.526, 17.891], [6.146, 7.972, 15.866], [2.347, 9.387, 13.073], [6.659, 5.022, 15.95], [1.616, 5.784, 15.829], [3.229, 4.848, 13.92], [9.001, 5.079, 16.394], [8.543, 1.658, 16.329], [6.049, 6.478, 17.37], [4.276, 0.993, 15.069], [7.88, 8.843, 15.288], [4.268, 5.733, 13.915]]}, "structure_after_r2SCAN": {"cell_angstrom": [10.5, 10.5, 29.0], "elements": "Si O O Si Si O O O O Si O O O Si O Si O Si O O O O Si O Si Si Si Si O O Si O O O Si Si Si Si O O O O Si O O O Si O O O O O O O O Si O O O O O O O O O Si O Si O Si O Si O O O Hf O O Hf O Hf Hf Hf O O Hf Hf O Hf O O O Hf O Hf O O O O O Hf Hf O O Hf O Hf O O O O O O Hf Hf O O Hf O O O O O Hf O Hf O O O Hf O Hf O O O Hf Hf O O Hf O O O O O O O Zr B O O O B O O O O O O O O Zr Zr B Zr B", "tags": "0111101011101010110111000111001100110100100001010011111111011110001000012122112121212112222112111121222122111121111221221211222222122112121121211111111111111111111111", "positions_angstrom": [[6.169, 8.598, 8.436], [9.877, -0.076, 12.275], [9.947, 3.255, 9.498], [9.065, 10.07, 10.913], [8.601, 3.676, 12.929], [3.147, 6.063, 6.677], [3.511, 6.509, 10.927], [7.966, 6.501, 5.934], [5.339, 7.882, 9.616], [7.321, 8.042, 11.97], [9.472, 2.349, 13.386], [3.481, 0.656, 8.097], [4.583, 1.697, 15.754], [1.668, 5.991, 7.367], [7.304, 1.663, 15.576], [1.436, 3.488, 6.068], [1.416, 1.135, 13.696], [2.662, 0.28, 13.02], [7.749, 8.847, 8.628], [1.025, 3.836, 13.836], [5.086, 1.17, 10.102], [1.166, 7.453, 11.353], [9.06, 3.06, 6.414], [9.16, 4.525, 7.058], [2.323, 1.757, 8.284], [10.634, 3.86, 10.824], [5.79, 4.201, 11.942], [1.974, 6.391, 10.436], [2.502, 4.258, 5.055], [5.231, 5.897, 5.277], [8.744, 7.811, 9.407], [9.5, 4.464, 11.824], [0.892, 1.212, 8.806], [1.892, 6.64, 8.847], [5.098, 6.798, 10.786], [0.593, 2.431, 13.16], [6.396, 6.218, 6.421], [1.262, 7.931, 12.892], [6.425, 4.864, 7.358], [9.197, 1.808, 7.447], [7.868, 7.949, 13.476], [5.918, 7.503, 7.277], [6.14, 3.351, 6.781], [2.119, 2.193, 6.732], [5.834, 2.175, 7.851], [2.972, 2.664, 9.516], [3.899, 4.96, 5.704], [2.546, 7.976, 16.856], [10.445, 3.09, 5.473], [4.702, 3.563, 6.032], [1.501, 6.598, 13.793], [2.985, 0.956, 11.592], [1.288, 4.955, 10.638], [0.83, 2.594, 11.572], [5.754, 7.608, 12.038], [3.872, 2.03, 10.762], [4.569, 3.172, 11.658], [8.976, 0.861, 9.96], [7.493, 2.953, 5.899], [5.787, 5.311, 10.73], [8.03, 7.147, 10.74], [9.801, 8.878, 10.051], [5.651, 5.078, 13.311], [9.209, 6.753, 8.265], [0.376, 6.528, 6.447], [5.028, 0.92, 8.515], [7.596, 9.569, 11.415], [9.854, 1.72, 8.93], [5.696, 10.062, 8.015], [9.309, 6.097, 6.817], [1.32, 4.409, 7.428], [1.968, 5.076, 14.229], [7.914, 9.193, 22.305], [6.306, 7.838, 20.565], [2.66, 1.458, 24.071], [6.164, 2.829, 22.596], [9.446, 7.812, 20.507], [9.866, 7.192, 16.119], [4.416, 5.413, 23.698], [2.524, 7.803, 20.415], [2.664, 2.828, 22.598], [9.36, 8.736, 18.724], [9.663, 8.079, 22.598], [6.137, 0.089, 20.294], [6.166, 4.268, 24.122], [7.539, 1.326, 20.049], [1.175, 6.051, 20.075], [7.912, 6.667, 22.114], [0.916, 5.414, 23.698], [0.911, 6.666, 22.114], [9.664, 6.709, 24.072], [5.891, 5.522, 19.775], [2.229, 8.974, 18.733], [6.165, 9.518, 24.121], [4.518, 3.834, 19.619], [4.186, 9.244, 19.048], [9.818, 5.204, 20.237], [0.784, 5.008, 18.187], [2.661, 6.708, 24.074], [9.132, -0.045, 19.854], [2.663, 8.078, 22.6], [7.915, 5.414, 23.698], [4.408, 6.666, 22.115], [7.97, 7.219, 18.414], [0.914, 0.165, 23.696], [0.914, 9.192, 22.308], [10.872, 0.997, 19.692], [5.083, 4.208, 17.686], [2.234, 0.16, 19.911], [8.453, 4.494, 14.316], [0.91, 1.416, 22.112], [9.601, 2.562, 20.322], [4.748, 1.869, 18.546], [9.703, 3.799, 18.531], [7.977, 6.208, 20.145], [9.664, 9.517, 24.122], [4.407, 1.416, 22.112], [5.937, 2.48, 16.925], [0.915, 3.943, 22.309], [2.664, 9.517, 24.122], [3.057, 2.646, 20.436], [6.161, 1.459, 24.067], [3.119, 5.408, 19.819], [4.596, 7.191, 19.907], [2.666, 4.266, 24.123], [4.414, 0.165, 23.696], [9.661, 1.459, 24.068], [4.414, 3.942, 22.308], [6.161, 6.709, 24.07], [9.664, 2.83, 22.596], [10.437, 1.945, 17.975], [7.914, 0.166, 23.695], [4.413, 9.192, 22.308], [10.997, -0.568, 18.252], [4.408, 6.62, 14.675], [6.163, 8.08, 22.597], [4.251, 0.7, 20.053], [7.909, 1.418, 22.111], [6.157, 2.845, 20.517], [1.063, 6.521, 16.798], [9.665, 4.268, 24.122], [7.922, 4.671, 18.614], [7.915, 3.945, 22.306], [0.703, 7.465, 18.66], [7.182, 3.393, 12.184], [4.87, 6.944, 17.876], [3.985, 0.396, 13.892], [4.619, 7.919, 16.122], [8.247, 4.069, 15.592], [10.423, 8.54, 13.591], [9.274, 10.23, 14.656], [4.876, 9.833, 15.785], [9.849, 9.806, 13.501], [8.476, 9.655, 17.022], [7.621, 1.803, 18.071], [6.701, 7.348, 16.059], [2.303, 9.185, 12.952], [6.967, 4.259, 16.105], [2.042, 5.156, 15.808], [3.388, 4.804, 13.56], [9.218, 3.58, 16.392], [8.87, 1.124, 16.453], [6.529, 5.744, 17.522], [4.498, 0.495, 15.16], [8.402, 8.269, 15.376], [4.501, 5.528, 13.875]]}, "run_times": ["melt and quench of 2 cells with the learned potential PET-MAD, 64 runs (166 atoms): 2,030 to 6,661 s each on 4 vCPUs (AMD EPYC, Intel Xeon).", "r²SCAN relaxation, 127 runs (166 atoms): 93 to 760 s each on 16 vCPUs (AMD EPYC, Intel Xeon).", "HSE06 single point, 4 runs (166 atoms): 392 to 608 s each on 16 vCPUs (AMD EPYC)."]}